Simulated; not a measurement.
{"property": "hyperfine couplings of a paramagnetic defect, as ESR and ENDOR would see them", "host": "zinc-blende GaP", "formula": "GaP", "defect": "Pd on a site of Ga", "symbol": "Pd_Ga", "charge": 0, "spin_S": "3/2", "method": "Every coupling is calculated by DFT, and not measured, in the plane-wave PAW program VASP 6.6.1 (a patched build), with the tensors as in Szász, Hornos, Marsman and Gali (Phys. Rev. B 88, 075202). Each is under its method's name: the screened hybrid HSE06; DD-PBE0, an unscreened hybrid with a share of 1/ε∞ = 0.107 of exact exchange (with ε∞ from r²SCAN in our DFT code); the meta-GGA r²SCAN; or the GGA PBEsol. With less exact exchange a trapped carrier tends to spread further. The cell has 216 sites, on r²SCAN's lattice from our DFT code, with one mean-value k-point, a cutoff of 400 eV and the PAW files Ga_GW, P_GW and Pd_sv_GW. The starting structure and the spin came from an earlier search over sites, shapes and spins, in r²SCAN and HSE06 in our DFT code. HSE06 relaxed it at that spin, aiming at forces under 0.05 eV/Å. Each method was then made self-consistent at that one structure and spin, from HSE06's orbitals. To show the one k-point's error, which is probably smaller in the hybrids, PBEsol was also run on a 2×2×2 Monkhorst–Pack mesh. The contact term includes VASP's perturbative term for the core's polarisation at Pd, which VASP finds with a GGA's potential in every method. It leaves out the frozen core's polarisation at Ga and P. No quadrupole coupling is given for Pd and Ga, as the field gradient there depends too much on the PAW file or on spin–orbit coupling. No zero-field splitting is given, since this method can't give one for spins on heavier atoms or on separate anions. The calculation is scalar-relativistic, with no spin–orbit coupling, and so has no g shift and no orbital term. It has no vibrations either. Nuclear spins, moments and abundances are from EasySpin's table, after Stone (IAEA INDC(NDS)-0658 and 0650).", "lab_check": "For transition-metal guests' own nuclei, the method missed its check against 28 measured couplings: HSE06's median error in a coupling's size was 39%, with 8 within 30%. DD-PBE0's was 39%, r²SCAN's 51% and PBEsol's 48%. Even the 16 d³ and d⁵ ions of V to Fe, which have little orbital moment, were all too small in size in HSE06, by 30 to 57%. The 5 d⁷ and d⁸ ions of Co, Ni and Cu, whose orbital term is left out, were all too large, by 15 to 216%. For nuclei other than transition-metal guests' own, the method passed its check against 73 measured couplings of 45 centres: HSE06's median error in a coupling's size was 7%, with 65 within 30%. DD-PBE0's was 7%, r²SCAN's 10% and PBEsol's 19%. HSE06's median error in 16 measured quadrupole couplings' sizes was 8%, and 58 of 71 centres had the point group of their source's model. Signs weren't checked, and many of the measured values were read from abstracts or from others' tables. Another 8 measured centres have no finished calculation.", "known_error": "In tests in HSE06 on a few centres, the largest coupling of the atom with the most spin changed by up to 7% in a cell twice as large (5 centres, in SiC, AlN, Si₃N₄ and HfO₂), by up to 3% with a higher cutoff and finer grids (9 centres), and by under 1% when relaxed further (10). In the first two of those tests, weaker couplings changed by up to 11% and 6%. All of those were at the Γ point. For five more centres in smaller cells of InGaZnO₄, In₂O₃ and ZnO, three of them at a mean-value point, the higher cutoff and finer grids changed none by over 4%. In narrower gaps the spin reaches further, and the errors are larger: for Se⁺ in Si, in PBEsol, 512 sites on a mesh changed the nearest Si's coupling by about 20%, and a weaker one by over a factor of two. Each PAW file was tested on a few small radicals or free ions, against all-electron X2C in PySCF in the same functional, with the coupling's operator by our own code. Each isotope below has VASP's error in a for the worst test with s-like spin, and for the worst with pure p or d spin, whose a comes from polarisation alone, where there was such a test. Those errors are percentages of the all-electron HSE06 value, and a positive one lies on the side away from zero. With p or d spin, much of r²SCAN's and PBEsol's difference from HSE06 in a is this error in the core's treatment, so b and the atoms' spins compare the functionals more fairly. The field gradients weren't tested in that way. Quadrupole couplings of B, Zn, Ga, Ge and In may be somewhat off. Searching 47 defects again, with three times the random moves, found a state that was over 0.1 eV lower at 5 of their 154 stable charges (3%), all in oxides.", "definitions": "Couplings are for H = S·A·I, with the state's whole spin S, and include the sign of the isotope's magnetic moment. The isotropic part a is the contact term. The axial part b is half of the dipolar principal value of largest size, so an axial tensor has a + 2b along its axis and a − b across it. At g = 2, 28.0 MHz splits a line by 1 mT. Vzz is the electric field gradient's principal value of largest size, and η is |Vxx − Vyy|/|Vzz|. In the methods other than HSE06, b and Vzz are from the principal values whose axes lie nearest to HSE06's. An atom's spin is the net spin, in electrons, of all the space that is nearer to it than to any other atom, so a vacancy's is shared among its neighbours. The parts by angular momentum are those within its PAW sphere, which misses much of a diffuse orbital and can take in some of a neighbour's. Places are in Å from the defect's middle. They and the axes are in the Cartesian frame of the primitive cell below. A small v is a vacancy.", "notes": ["Another state, with S = 1/2, was relaxed too, and in HSE06 lies 0.07 eV above this one, which is too close to tell which is the ground state.", "Spin lies in the d shell of Pd. Except in high-spin d⁵ and octahedral d³, the missing orbital term can change its couplings by up to a factor of three, or even their sign."], "structure_in_HSE06": {"in_words": "One Pd lies on a 4-fold site of Ga, with 4 P at 2.36 Å.", "atoms_as_element_x_y_z_spin": ["Pd 0.00 0.00 0.00 0.92", "P -1.36 1.36 -1.36 0.32", "P -1.37 -1.36 1.36 0.32", "P 1.36 -1.36 -1.37 0.32", "P 1.36 1.37 1.36 0.32"]}, "spin_on_all_atoms_by_element": {"HSE06": {"Ga": 0.31, "P": 1.77, "Pd": 0.92}, "DD-PBE0": {"Ga": 0.35, "P": 1.79, "Pd": 0.86}, "r²SCAN": {"Ga": 0.31, "P": 1.82, "Pd": 0.87}, "PBEsol": {"Ga": 0.41, "P": 1.82, "Pd": 0.78}, "PBEsol on the mesh": {"Ga": 0.41, "P": 1.82, "Pd": 0.78}}, "isotopes": {"¹⁰⁵Pd": {"I": "5/2", "γ/2π_MHz/T": -1.959, "Q_barn": 0.66, "natural_abundance_percent": 22.33, "tests_on_radicals": {"with pure d spin": {"all_electron_a_in_HSE06_MHz": 134, "VASP's_error_percent": {"HSE06": 2, "r²SCAN": 11, "PBEsol": 0}}}}, "³¹P": {"I": "1/2", "γ/2π_MHz/T": 17.251, "natural_abundance_percent": 100.0, "tests_on_radicals": {"with s-like spin": {"all_electron_a_in_HSE06_MHz": 1159, "VASP's_error_percent": {"HSE06": 2, "r²SCAN": -4, "PBEsol": 3}}, "with pure p spin": {"all_electron_a_in_HSE06_MHz": 131, "VASP's_error_percent": {"HSE06": 14, "r²SCAN": -21, "PBEsol": 31}}, "VASP's_error_in_b_in_HSE06_percent": -1}}, "⁶⁹Ga": {"I": "3/2", "γ/2π_MHz/T": 10.248, "Q_barn": 0.171, "natural_abundance_percent": 60.108, "tests_on_radicals": {"with s-like spin": {"all_electron_a_in_HSE06_MHz": 1783, "VASP's_error_percent": {"HSE06": 1, "r²SCAN": -4, "PBEsol": 1}}, "with pure p spin": {"all_electron_a_in_HSE06_MHz": -310, "VASP's_error_percent": {"HSE06": 6, "r²SCAN": 39, "PBEsol": 2}}, "VASP's_error_in_b_in_HSE06_percent": 3}}}, "about_the_shells": "No symmetry was imposed on the runs. The approximate point group has those of the crystal's operations that keep the nearby atoms within 0.07 Å (0.2 Å in a flexible network, if its bonds match), and the main spins and their couplings within 15%, in HSE06 or on a mesh if one was run. Spins and tensors are averaged over it, since the supercell and its k-point often have less symmetry than the defect. Where they split like nuclei by more than that, the group found is too low. A shell is the nuclei of one element that lie about as far from the defect's middle and whose principal values match within about 5% of the largest, by symmetry or by chance. Its values are their mean, and its place, neighbours and axis are those of one of them. Only the defect's own atoms, those with the most spin and the most strongly coupled are given, and none that lies nearly as close to the defect's image in the next cell. The values are for one frozen structure, whose spin can be gathered on fewer atoms than ESR finds. A real centre that hops or tunnels between like distortions shows their average, and one on another of the host's sites may differ.", "approximate_point_group": "Td", "shells": [{"nucleus": "¹⁰⁵Pd", "count": 1, "role": "the defect's own and the one with the most spin in HSE06", "place_Å": "0.00 0.00 0.00", "neighbours": "4 P at 2.36 Å", "spin_on_each_atom": {"HSE06": 0.918, "DD-PBE0": 0.859, "r²SCAN": 0.869, "PBEsol": 0.775, "PBEsol on the mesh": 0.775}, "spin_in_its_sphere_in_HSE06": {"s": -0.004, "p": 0.069, "d": 0.654}, "isotropic_a_MHz": {"HSE06": 39.6, "DD-PBE0": 28.9, "r²SCAN": 36.0, "PBEsol": 14.6, "PBEsol on the mesh": 14.6}, "core's_part_of_a_in_HSE06_MHz": 8.8, "axial_b_MHz": {"HSE06": 0.0, "DD-PBE0": 0.0, "r²SCAN": 0.0, "PBEsol": 0.0, "PBEsol on the mesh": 0.0}, "principal_values_in_HSE06_MHz": [39.6, 39.6, 39.6]}, {"nucleus": "³¹P", "count": 4, "place_Å": "-1.37 -1.36 1.36", "from_the_nearest_atom_with_the_most_spin_Å": 2.36, "neighbours": "1 Pd at 2.36 Å and 3 Ga at 2.36 Å", "spin_on_each_atom": {"HSE06": 0.319, "DD-PBE0": 0.304, "r²SCAN": 0.307, "PBEsol": 0.28, "PBEsol on the mesh": 0.28}, "spin_in_its_sphere_in_HSE06": {"s": 0.015, "p": 0.166, "d": 0.005}, "isotropic_a_MHz": {"HSE06": 88.4, "DD-PBE0": 75.2, "r²SCAN": 94.6, "PBEsol": 69.8, "PBEsol on the mesh": 69.7}, "axial_b_MHz": {"HSE06": 30.9, "DD-PBE0": 28.5, "r²SCAN": 28.3, "PBEsol": 24.7, "PBEsol on the mesh": 24.7}, "principal_values_in_HSE06_MHz": [150, 57.5, 57.5], "axis_of_b_in_HSE06": "-0.58 -0.58 0.58"}, {"nucleus": "³¹P", "count": 12, "place_Å": "4.08 -1.36 -4.10", "from_the_nearest_atom_with_the_most_spin_Å": 5.94, "neighbours": "4 Ga at 2.36 to 2.37 Å", "spin_on_each_atom": {"HSE06": 0.03, "DD-PBE0": 0.032, "r²SCAN": 0.033, "PBEsol": 0.034, "PBEsol on the mesh": 0.034}, "spin_in_its_sphere_in_HSE06": {"s": 0.003, "p": 0.018}, "isotropic_a_MHz": {"HSE06": 14.3, "DD-PBE0": 14.2, "r²SCAN": 17.2, "PBEsol": 15.4, "PBEsol on the mesh": 15.4}, "axial_b_MHz": {"HSE06": 3.94, "DD-PBE0": 4.12, "r²SCAN": 4.14, "PBEsol": 4.24, "PBEsol on the mesh": 4.24}, "principal_values_in_HSE06_MHz": [22.2, 10.5, 10.3], "axis_of_b_in_HSE06": "-0.65 0.40 0.65"}, {"nucleus": "⁶⁹Ga", "count": 12, "place_Å": "2.72 -2.72 -0.01", "from_the_nearest_atom_with_the_most_spin_Å": 3.84, "neighbours": "4 P at 2.36 to 2.37 Å", "spin_on_each_atom": {"HSE06": 0.019, "DD-PBE0": 0.021, "r²SCAN": 0.019, "PBEsol": 0.023, "PBEsol on the mesh": 0.023}, "spin_in_its_sphere_in_HSE06": {"p": 0.007, "d": 0.009}, "isotropic_a_MHz": {"HSE06": 5.03, "DD-PBE0": 7.46, "r²SCAN": 6.93, "PBEsol": 10.9, "PBEsol on the mesh": 10.9}, "axial_b_MHz": {"HSE06": 1.79, "DD-PBE0": 1.81, "r²SCAN": 1.7, "PBEsol": 1.8, "PBEsol on the mesh": 1.8}, "principal_values_in_HSE06_MHz": [8.6, 3.44, 3.03], "axis_of_b_in_HSE06": "0.53 -0.53 0.66"}, {"nucleus": "⁶⁹Ga", "count": 12, "place_Å": "5.45 -5.45 0.00", "from_the_nearest_atom_with_the_most_spin_Å": 7.7, "neighbours": "4 P at 2.36 Å", "spin_on_each_atom": {"HSE06": 0.005, "DD-PBE0": 0.005, "r²SCAN": 0.005, "PBEsol": 0.006, "PBEsol on the mesh": 0.006}, "spin_in_its_sphere_in_HSE06": {"p": 0.004, "d": 0.001}, "isotropic_a_MHz": {"HSE06": 3.44, "DD-PBE0": 3.84, "r²SCAN": 3.96, "PBEsol": 4.64, "PBEsol on the mesh": 4.62}, "axial_b_MHz": {"HSE06": 0.52, "DD-PBE0": 0.54, "r²SCAN": 0.55, "PBEsol": 0.55, "PBEsol on the mesh": 0.56}, "principal_values_in_HSE06_MHz": [4.49, 2.94, 2.9], "axis_of_b_in_HSE06": "0.55 -0.55 0.63"}, {"nucleus": "⁶⁹Ga", "count": 12, "place_Å": "2.72 -5.45 -2.73", "from_the_nearest_atom_with_the_most_spin_Å": 6.67, "neighbours": "4 P at 2.36 Å", "spin_on_each_atom": {"HSE06": -0.001, "DD-PBE0": 0.0, "r²SCAN": -0.001, "PBEsol": 0.0, "PBEsol on the mesh": 0.0}, "spin_in_its_sphere_in_HSE06": {"p": -0.001}, "isotropic_a_MHz": {"HSE06": -2.4, "DD-PBE0": -2.3, "r²SCAN": -2.67, "PBEsol": -2.23, "PBEsol on the mesh": -2.24}, "axial_b_MHz": {"HSE06": -0.08, "DD-PBE0": -0.08, "r²SCAN": -0.12, "PBEsol": -0.08, "PBEsol on the mesh": -0.08}, "principal_values_in_HSE06_MHz": [-2.57, -2.4, -2.24]}, {"nucleus": "⁶⁹Ga", "count": 6, "place_Å": "-0.01 0.01 5.45", "from_the_nearest_atom_with_the_most_spin_Å": 5.45, "neighbours": "4 P at 2.36 Å", "spin_on_each_atom": {"HSE06": 0.0, "DD-PBE0": 0.0, "r²SCAN": 0.0, "PBEsol": 0.001, "PBEsol on the mesh": 0.001}, "isotropic_a_MHz": {"HSE06": 0.4, "DD-PBE0": 0.38, "r²SCAN": 0.3, "PBEsol": 0.41, "PBEsol on the mesh": 0.4}, "axial_b_MHz": {"HSE06": 0.1, "DD-PBE0": 0.09, "r²SCAN": 0.09, "PBEsol": 0.07, "PBEsol on the mesh": 0.07}, "principal_values_in_HSE06_MHz": [0.6, 0.31, 0.28], "axis_of_b_in_HSE06": "0.00 0.00 1.00"}], "agreement_between_methods": {"about": "Each is against HSE06. The overlap is 1 − Σ|s − s′|/Σ(|s| + |s′|) over all atoms, and is 1 where their spins are the same. The counts and the mean are over the shells above that have a principal value of 5 MHz or more in HSE06, and the mean is of the changes' sizes, in the principal value whose axis lies nearest to that of HSE06's largest.", "DD-PBE0": {"overlap_of_the_atoms'_spins": 0.96, "shells_with_the_same_sign_of_a": "4 of 4", "same_strongest_shell": true, "mean_change_in_the_largest_principal_value_percent": 17}, "r²SCAN": {"overlap_of_the_atoms'_spins": 0.96, "shells_with_the_same_sign_of_a": "4 of 4", "same_strongest_shell": true, "mean_change_in_the_largest_principal_value_percent": 11}, "PBEsol": {"overlap_of_the_atoms'_spins": 0.9, "shells_with_the_same_sign_of_a": "4 of 4", "same_strongest_shell": true, "mean_change_in_the_largest_principal_value_percent": 40}}, "host_crystal": {"space_group": "F-43m", "primitive_cell_Å": ["2.7260 -2.7260 0.0000", "-2.7260 0.0000 -2.7260", "2.7260 2.7260 0.0000"], "supercell_matrix": [[-3, -6, -3], [-3, 0, 3], [-3, 0, -3]], "nearest_image_Å": 16.4}, "run_times": ["a rough start in PBEsol or PBEsol+U, an HSE06 relaxation, and the couplings in HSE06 and then in the three other methods, and in PBEsol on a mesh, in VASP (216 atoms): 21,470 s on 32 vCPUs (Intel Xeon).", "a rough start in PBEsol or PBEsol+U and an HSE06 relaxation of the other state, in VASP (216 atoms): 7,437 s on 32 vCPUs (AMD EPYC)."]}